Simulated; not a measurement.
{"formula": "RbZn2(HPO4)(PO4)", "space_group": "P-1", "property": "point defect", "of": {"defect": "V on Zn's site", "site": ["Zn", "2i", 0.3094, 0.3887, 0.8883]}, "method": {"name": "HSE06 supercell at one k-point, with the atoms held where r²SCAN left them after a search in PBEsol, and corrected for its size", "program": "VASP 6.6.1, with our DFT code for the band gap and the permittivities, and pydefect 0.10.1 for the correction", "known_error": "Twelve levels of V to Ni in five semiconductors, none an oxide or halide, lay 0.2 eV too near the valence band on average and up to 0.75."}, "notes": ["VASP then ran HSE06 on five of the defect's structures and on the perfect cell, with the atoms held. Those are the states that were stable in r²SCAN or might become so, with any other spin that lay lowest in PBEsol but that neither of the two could hold, and the hybrid hasn't tested any other charge. The valence-band top is the perfect cell's highest level, moved by r²SCAN's step from its k-point to the true top, and the gap of 6.0 eV is HSE06's by our DFT code.", "Where V has a partly filled d or f shell, its levels are less sure, since its structures and spins come from semilocal functionals, and a hybrid too can misplace such a shell.", "Only the nearest neighbours are listed, so longer bonds may be left out.", "The remaining notes are on the crystal's structure and ground state.", "The gap in r²SCAN is typically 20 to 30% too narrow, by our tests."], "caution": "Some of these results are doubtful; see the notes after them.", "structure": {"cell": {"a": 5.237, "b": 8.87, "c": 9.76, "alpha": 75.36, "beta": 77.3, "gamma": 73.74}, "sites": [["Rb", "2i", 0.2079, 0.2064, 0.3213], ["Zn", "2i", 0.1144, 0.1166, 0.7734], ["Zn", "2i", 0.3094, 0.3887, 0.8883], ["H", "2i", 0.44, 0.5797, 0.5963], ["P", "2i", 0.17, 0.7443, 0.9506], ["P", "2i", 0.3876, 0.7471, 0.3862], ["O", "2i", 0.0282, 0.2686, 0.9021], ["O", "2i", 0.0706, 0.9046, 0.8528], ["O", "2i", 0.0849, 0.7971, 0.3863], ["O", "2i", 0.1475, 0.6116, 0.8823], ["O", "2i", 0.4285, 0.6951, 0.5493], ["O", "2i", 0.4557, 0.7265, 0.9757], ["O", "2i", 0.4732, 0.3983, 0.6844], ["O", "2i", 0.4834, 0.1119, 0.6801]], "relaxed_in": "r²SCAN", "starting_structure": "a measured one from the Crystallography Open Database"}, "values": {"host_band_gap_eV": 5.96, "stable_charges": [2, 1, 0], "transition_levels": [{"charges": "+2/+1", "above_valence_band_eV": 1.11, "below_conduction_band_eV": 4.85}, {"charges": "+1/0", "above_valence_band_eV": 3.88, "below_conduction_band_eV": 2.08}]}, "ground_state": {"method": "r²SCAN", "program": "our DFT code", "energy_above_hull_meV_per_atom": 0, "magnetic_order": "none"}, "notes_on_the_results": {"notes": ["Charges from +3 to −1 were calculated, in a supercell of 84 atoms whose images lie 11.4 Å apart. There, at one mean-value k-point, away from Γ, VASP relaxed 31 defect structures with PBEsol, and then, with r²SCAN, the best at each charge that the defect held. A relaxation stops, often at its first step in the second functional, once it is predicted to gain under 4 meV more in the first or 8 meV in the second, and that gain is counted. One that runs out of steps may have up to 50 meV left. The size correction (after Kumagai and Oba) uses a static permittivity of 5.0 to 5.9 by axis. Of two sites it is on the one that is lowest at a charge of +3, by 0.02 eV in PBEsol. Its other charges were started only there, and on another site its levels may differ.", "As the Fermi level rises through the gap, the defect's charge goes from +2 to +1, then 0. (+2/+1) lies 1.11 eV above the valence-band top and 4.85 eV below the conduction-band bottom. (+1/0) lies 3.88 eV above the valence-band top and 2.08 eV below the conduction-band bottom. No negative state was found to be stable in the gap (though the crossing (0/−1) lies only 0.27 eV inside the conduction band).", "Counting from the valence-band top, the study from r²SCAN's energies, in the same gap, has (+3/+2) at 0.04 eV; (+2/+1) at 1.55 eV; (+1/0) at 3.99 eV.", "At a charge of +2, with one unpaired electron and 91% of the atoms' spin on one V, it has 5 O at 1.74 to 2.05 Å, where Zn had 4 O at 1.91 to 2.01 Å, and lies 0.3 Å off the site. At a charge of +1, with two unpaired electrons and 97% of the atoms' spin on one V, it has 5 O at 1.88 to 2.24 Å, where Zn had 4 O at 1.91 to 2.01 Å, and lies 0.3 Å off the site. At a charge of 0, with three unpaired electrons and 98% of the atoms' spin on one V, it has 5 O at 2.03 to 2.23 Å, where Zn had 4 O at 1.91 to 2.01 Å, and lies 0.3 Å off the site.", "HSE06 often makes so wide a gap too narrow, by a few tenths of an eV or, in the widest, by over 2 eV, so levels may lie further from one edge or both than is given, and one just inside the true gap may be missed."]}, "run_times": {"this_property": ["Our DFT code, r²SCAN single point (28 atoms, 24 k-points): 17 s on 4 vCPUs (AMD EPYC).", "Our DFT code, HSE06 single point with band energies (28 atoms, 18 k-points, bands at 1 k-point): 3.2 min on 16 vCPUs (AMD EPYC).", "Our DFT code, r²SCAN single point with band energies (28 atoms, 56 k-points, bands at 4 k-points): 9 s on 16 vCPUs (AMD EPYC).", "Our DFT code, r²SCAN DFPT Γ-point phonons, permittivity and Born charges with their ground state (28 atoms, 24 k-points, further k-points of its own for the field's response): 86 s on 16 vCPUs (AMD EPYC).", "pydefect, finite-size charge corrections, 34 runs: 2 to 4 s each on 4 vCPUs, summing to 88 s.", "Its runs, timed or not, include those on the perfect crystal, and the semilocal search for the defect's structures."]}}